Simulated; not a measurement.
{"formula": "BaIrO3", "space_group": "Pm-3m", "property": "relaxed structure and ground state", "method": {"name": "r²SCAN+D4", "program": "dft", "in_general": "The crystal is relaxed with density functional theory in a plane-wave PAW code, using r²SCAN+D4, with spin. That is r²SCAN, a meta-GGA functional, with the D4 correction for dispersion forces. DFT starts from a learned potential's guess (PET-MAD or PET-OMat) where that lies near the starting structure, and from the starting structure too where the guess goes far. A few collinear magnetic orders are tried wherever a moment survives, and the relaxation keeps the starting symmetry unless such an order lowers it. All this is at 0 K, for perfectly ordered crystals, without zero-point energy, spin–orbit coupling or a Hubbard U. D4 adds an attraction between pairs of atoms, whose strength goes by their elements, their numbers of neighbours and their estimated charges, and a term for triples. For many elements the pairs' strength can change abruptly with the number of neighbours, which put steps of up to 40 meV per atom in the energies of their measured crystals as we scaled the cells. Such steps turned up with Be, Na, Mg, K, Ca, Cr, Mn, Fe, Co, Ni, Rb, Sr, Tc, Ru, Pd, In, Sn, Cs, Ba, Eu, Re, Os, Tl and Pb, though seldom with some of them. Smaller ones, of up to about 7 meV per atom, also turned up with some of the other elements, most often Mo and W.", "caveats": ["The ground state's runs didn't search the filling of the open d or f shell, so a state of lower energy, perhaps with a gap, may have been missed."]}, "notes": ["The dispersion term of r²SCAN+D4 can change abruptly with an atom's number of neighbours. As we scaled measured crystals' cells, this put steps of up to 10 meV per atom in the energies of some with Ba. We didn't check this crystal or its elements' references for such a step. One could make its cell and energy wrong."], "structure": {"cell": {"a": 4.017}, "sites": [["Ba", "1a", 0, 0, 0], ["Ir", "1b", 0.5, 0.5, 0.5], ["O", "3c", 0, 0.5, 0.5]], "relaxed_in": "r²SCAN+D4", "starting_structure": "a calculated one from the Materials Project", "before_relaxation": {"space_group": "Pm-3m", "cell": {"a": 4.077}, "sites": [["Ba", "1a", 0, 0, 0], ["Ir", "1b", 0.5, 0.5, 0.5], ["O", "3c", 0, 0.5, 0.5]]}}, "values": {"volume_Å3_per_atom": 12.97, "density_g_per_cm3": 9.67, "formation_energy_eV_per_atom": -1.743, "band_gap_eV": 0.0, "magnetic_order": "antiferromagnetic", "net_spin_moment_μB_per_formula_unit": 0.0, "largest_atomic_spin_moment_μB": 0.26}, "notes_on_the_results": {"notes": ["Relaxed BaIrO₃: space group Pm-3m, 5 atoms in the primitive cell, 12.97 Å³ per atom, 9.67 g/cm³", "Neighbours: Ba has 12 O at 2.84 Å [BaO₁₂ cuboctahedron]. Ir has 6 O at 2.01 Å [IrO₆ octahedron]. O has 2 Ir at 2.01 Å (180° apart) and 4 Ba at 2.84 Å. The shortest Ba–Ir distance is 3.48 Å.", "Formation energy: −1.743 eV per atom, from bcc Ba (space group Im-3m), fcc Ir (space group Fm-3m) and O₂ molecules.", "Magnetism: undecided, since the lowest states are too close to rank with confidence. The results here are for one of them, which is antiferromagnetic, with no net moment. Spins are opposed in 1/3 of the Ir–Ir pairs at 4.02 Å and in 2/3 at 5.68 Å. The spins form alternating (100) layers, 4.0 Å apart. The pairs that O bridges at over 140° are Ir–O–Ir at 4.02 Å (180°), 1/3 opposed. The moments within atomic spheres, whose radii are about 0.4 of each atom's shortest bond and so grow with it, are Ir ±0.26; O ±0.08 and 0.00 μB.", "This is the lowest state found from ten collinear starts. On the structure relaxed from parallel spins, rougher runs with fewer k-points give the states these energies in meV per Ir, by the share of Ir–Ir pairs that are opposed: this order (1/3 at 4.02 Å), −1.0; parallel, 0; half at 4.02 Å, +6.4. With each relaxed and with the full k-points, this state lies 3.4 meV per Ir below the state without moments.", "This order strains the crystal by up to 0.3%, which is averaged out in the structure above.", "Band gap (r²SCAN+D4): none, so it is a metal. The density of states at the Fermi level, averaged over about 0.1 eV, is 0.62 per eV per atom."]}, "run_times": {"this_calculation": ["The learned potential PET-MAD, first guess at the structure, which DFT may not use (5 atoms): 11 s on 4 vCPUs (AMD EPYC).", "r²SCAN+D4 single point, 29 runs: from 3 s (5 atoms, 7×7×7 k-mesh, light settings) to 14 s (5 atoms, 12×12×12 k-mesh, spin-polarised) on 4 vCPUs, summing to 3.6 min.", "r²SCAN+D4 single point, 2 runs (spin-polarised): 8 s (10 atoms, 864 k-points) and 16 s (20 atoms, 128 k-points, light settings) on 16 vCPUs.", "r²SCAN+D4 relaxation (5 atoms, 9×9×9 k-mesh, spin-polarised, 4 steps): 13 s on 4 vCPUs (Intel Xeon).", "r²SCAN+D4 relaxation, 2 runs (10 atoms, spin-polarised): 12 s (294 k-points, 5 steps) and 17 s (864 k-points, 4 steps) on 16 vCPUs.", "r²SCAN+D4 single point with band energies (10 atoms, 864 k-points, bands at 160 k-points, spin-polarised): 55 s on 16 vCPUs (Intel Xeon).", "Together these used 45 vCPU-minutes."]}}